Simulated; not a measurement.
{"material": "amorphous La₀.₆Ta₀.₄O₁.₃₈N₀.₃₅ on GaN", "family": "amorphous insulators on GaN and silicon carbide", "design": {"channel": "GaN", "host": "La", "guest": "Ta", "share": 0.4, "nitrogen": 0.2}, "what": "one periodic stack of amorphous La₀.₆Ta₀.₄O₁.₃₈N₀.₃₅ and GaN(0001), with two interfaces", "formula": "Ga120La22Ta15H18N135O57", "method": "Quenched from the melt with the learned potential PET-MAD, and partly relaxed in r²SCAN with the channel's inner planes held. The barriers use this stack's line-up, HSE06 edges for the channel, and dielectric-dependent PBE0 edges for the vibrating glass. The channel is two mirrored halves, whose backs are capped with hydrogen and face each other across a gap.", "check_against_measurements": {"summary": "Barriers for holes were compared with 18 photoemission values from three groups, mostly of simple oxides on GaN. A change of insulator within one group's values was 0.63 eV off, against 1.03 eV for predicting no change, but among the metal oxides alone it was hardly better than predicting no change. Barriers for electrons failed the same check (1.6 eV off, no better than no change), and oxynitrides, the interface's own dipole and the other properties are unchecked.", "properties": {"barrier for holes": {"bar": "missed, with an error in a change of 0.63 eV, where 0.5 was allowed and predicting no change gives 1.03", "least_change_taken_as_resolved": "0.65 eV"}}, "failed": {"barrier for electrons": "an error in a change of 1.63 eV, against a bar of 0.50 and 1.60 for predicting no change"}}, "known_limit": "Against 12 measured cases on GaN and SiC, ten of this method's conduction edges were within about 0.8 eV, as often high as low. MgO's was about 3 eV too low, and that of an oxide of Al and Ti 1.5 eV too high. So a change in the barrier for electrons between insulators was no better than predicting none.", "caveats": ["By our own rule, a cell is partly crystallised if its cations' strongest Bragg peak is over half a perfect crystal's. Glassy ones have 0.15 to 0.4 of it, and some lie between.", "The hybrid's gaps of these glasses can miss those of real films by about 2 eV either way. Silica's is 9.9 eV against a measured 8.9 (Afanas'ev and Stesmans, 2000), and MgO's barriers on GaN are 2.3 eV for holes and 0.1 for electrons, against a measured 1.2 and 2.8 (Supardan and colleagues, 2019)."], "against_photoemission": "This very pair wasn't compared. In the check's La₂O₃ on GaN, the barrier for holes is 0.97 eV below one group's measured value. Nitrogen moves the valence edge, and this design may miss by another amount.", "quench_ps": 13.8, "partly_crystallised": false, "strongest_bragg_peak_of_the_cations": 0.203, "barriers_ev": {"electrons": 1.83, "holes": -0.484}, "r2scan_gap_at_one_k_point_ev": 1.477, "largest_force_left_ev_angstrom": 0.16, "structure_from_learned_potential": {"lattice_angstrom": [[9.567, 5.524, 0.0], [-9.567, 5.524, 0.0], [0.0, 0.0, 46.386]], "sites_fractional": [["Ga", 1.0, 0.4919, 0.606], ["Ga", 0.1633, 0.8262, 0.602], ["Ga", 0.0057, 0.9953, 0.6042], ["Ga", 0.1668, 0.3294, 0.6028], ["Ga", 0.3333, 0.6602, 0.6079], ["Ga", 0.3369, 0.1653, 0.5957], ["Ga", 0.4968, 0.5001, 0.6074], ["Ga", 0.6768, 0.8275, 0.6048], ["Ga", 0.5081, 0.9974, 0.6036], ["Ga", 0.6631, 0.3297, 0.6062], ["Ga", 0.8325, 0.658, 0.6051], ["Ga", 0.8336, 0.1627, 0.6017], ["N", 0.1675, 0.6607, 0.5912], ["N", 0.3371, 0.9963, 0.5908], ["N", 0.1683, 0.1625, 0.5895], ["N", 0.3317, 0.4975, 0.5914], ["N", 0.5052, 0.8275, 0.5923], ["N", 0.5005, 0.3358, 0.5907], ["N", 0.6667, 0.6576, 0.591], ["N", 0.8386, 0.9971, 0.5904], ["N", 0.6675, 0.1658, 0.5908], ["N", 0.8323, 0.4926, 0.5919], ["N", 0.9975, 0.8268, 0.5904], ["N", 0.0004, 0.3281, 0.5899], ["Ga", 0.167, 0.6644, 0.5491], ["Ga", 0.3339, 0.9977, 0.5475], ["Ga", 0.1648, 0.1663, 0.5472], ["Ga", 0.334, 0.5007, 0.5492], ["Ga", 0.5004, 0.8311, 0.5495], ["Ga", 0.5029, 0.337, 0.5481], ["Ga", 0.6667, 0.6652, 0.549], ["Ga", 0.8335, 0.999, 0.5484], ["Ga", 0.6667, 0.1673, 0.5485], ["Ga", 0.8337, 0.4993, 0.5494], ["Ga", 0.9987, 0.832, 0.5483], ["Ga", 0.0001, 0.3336, 0.5482], ["N", 0.0, 0.5, 0.5351], ["N", 0.1667, 0.8333, 0.5351], ["N", 0.0, 0.0, 0.5351], ["N", 0.1667, 0.3333, 0.5351], ["N", 0.3333, 0.6667, 0.5351], ["N", 0.3333, 0.1667, 0.5351], ["N", 0.5, 0.5, 0.5351], ["N", 0.6667, 0.8333, 0.5351], ["N", 0.5, 0.0, 0.5351], ["N", 0.6667, 0.3333, 0.5351], ["N", 0.8333, 0.6667, 0.5351], ["N", 0.8333, 0.1667, 0.5351], ["Ga", 0.0, 0.5, 0.4929], ["Ga", 0.1667, 0.8333, 0.4929], ["Ga", 0.0, 0.0, 0.4929], ["Ga", 0.1667, 0.3333, 0.4929], ["Ga", 0.3333, 0.6667, 0.4929], ["Ga", 0.3333, 0.1667, 0.4929], ["Ga", 0.5, 0.5, 0.4929], ["Ga", 0.6667, 0.8333, 0.4929], ["Ga", 0.5, 0.0, 0.4929], ["Ga", 0.6667, 0.3333, 0.4929], ["Ga", 0.8333, 0.6667, 0.4929], ["Ga", 0.8333, 0.1667, 0.4929], ["N", 0.1667, 0.6667, 0.4791], ["N", 0.3333, 1.0, 0.4791], ["N", 0.1667, 0.1667, 0.4791], ["N", 0.3333, 0.5, 0.4791], ["N", 0.5, 0.8333, 0.4791], ["N", 0.5, 0.3333, 0.4791], ["N", 0.6667, 0.6667, 0.4791], ["N", 0.8333, 1.0, 0.4791], ["N", 0.6667, 0.1667, 0.4791], ["N", 0.8333, 0.5, 0.4791], ["N", 0.0, 0.8333, 0.4791], ["N", 1.0, 0.3333, 0.4791], ["Ga", 0.1667, 0.6667, 0.4369], ["Ga", 0.3333, 1.0, 0.4369], ["Ga", 0.1667, 0.1667, 0.4369], ["Ga", 0.3333, 0.5, 0.4369], ["Ga", 0.5, 0.8333, 0.4369], ["Ga", 0.5, 0.3333, 0.4369], ["Ga", 0.6667, 0.6667, 0.4369], ["Ga", 0.8333, 1.0, 0.4369], ["Ga", 0.6667, 0.1667, 0.4369], ["Ga", 0.8333, 0.5, 0.4369], ["Ga", 0.0, 0.8333, 0.4369], ["Ga", 1.0, 0.3333, 0.4369], ["N", 0.0, 0.5, 0.4231], ["N", 0.1667, 0.8333, 0.4231], ["N", 0.0, 0.0, 0.4231], ["N", 0.1667, 0.3333, 0.4231], ["N", 0.3333, 0.6667, 0.4231], ["N", 0.3333, 0.1667, 0.4231], ["N", 0.5, 0.5, 0.4231], ["N", 0.6667, 0.8333, 0.4231], ["N", 0.5, 0.0, 0.4231], ["N", 0.6667, 0.3333, 0.4231], ["N", 0.8333, 0.6667, 0.4231], ["N", 0.8333, 0.1667, 0.4231], ["Ga", 0.0, 0.5, 0.3809], ["Ga", 0.1667, 0.8333, 0.3809], ["Ga", 0.0, 0.0, 0.3809], ["Ga", 0.1667, 0.3333, 0.3809], ["Ga", 0.3333, 0.6667, 0.3809], ["Ga", 0.3333, 0.1667, 0.3809], ["Ga", 0.5, 0.5, 0.3809], ["Ga", 0.6667, 0.8333, 0.3809], ["Ga", 0.5, 0.0, 0.3809], ["Ga", 0.6667, 0.3333, 0.3809], ["Ga", 0.8333, 0.6667, 0.3809], ["Ga", 0.8333, 0.1667, 0.3809], ["N", 0.1667, 0.6667, 0.3671], ["N", 0.3333, 1.0, 0.3671], ["N", 0.1667, 0.1667, 0.3671], ["N", 0.3333, 0.5, 0.3671], ["N", 0.5, 0.8333, 0.3671], ["N", 0.5, 0.3333, 0.3671], ["N", 0.6667, 0.6667, 0.3671], ["N", 0.8333, 1.0, 0.3671], ["N", 0.6667, 0.1667, 0.3671], ["N", 0.8333, 0.5, 0.3671], ["N", 0.0, 0.8333, 0.3671], ["N", 1.0, 0.3333, 0.3671], ["H", 0.3333, 1.0, 0.3451], ["H", 0.1667, 0.1667, 0.3451], ["H", 0.3333, 0.5, 0.3451], ["H", 0.5, 0.8333, 0.3451], ["H", 0.6667, 0.6667, 0.3451], ["H", 0.6667, 0.1667, 0.3451], ["H", 0.8333, 0.5, 0.3451], ["H", 0.0, 0.8333, 0.3451], ["H", 1.0, 0.3333, 0.3451], ["Ga", 0.9965, 0.4981, 0.0022], ["Ga", 0.1617, 0.831, 0.0011], ["Ga", 0.9966, 0.9991, 0.9988], ["Ga", 0.1666, 0.3316, 0.0088], ["Ga", 0.332, 0.6664, 0.9964], ["Ga", 0.3294, 0.1627, 0.9993], ["Ga", 0.5017, 0.5031, 0.0004], ["Ga", 0.6695, 0.8369, 0.0018], ["Ga", 0.4999, 0.9993, 0.0002], ["Ga", 0.6656, 0.3271, 0.0019], ["Ga", 0.83, 0.6656, 0.0019], ["Ga", 0.8318, 0.1637, 0.9985], ["N", 0.1667, 0.6651, 0.0133], ["N", 0.3304, 0.9977, 0.0132], ["N", 0.1656, 0.1638, 0.0144], ["N", 0.3327, 0.5018, 0.0135], ["N", 0.4959, 0.8297, 0.0129], ["N", 0.4966, 0.331, 0.0129], ["N", 0.6655, 0.6673, 0.0148], ["N", 0.836, 0.0035, 0.0148], ["N", 0.6669, 0.1621, 0.0149], ["N", 0.8301, 0.4968, 0.0148], ["N", 0.9979, 0.8345, 0.0141], ["N", 0.9984, 0.3317, 0.0137], ["Ga", 0.1679, 0.667, 0.0558], ["Ga", 0.3334, 0.9998, 0.0558], ["Ga", 0.1665, 0.1637, 0.057], ["Ga", 0.3357, 0.5031, 0.0566], ["Ga", 0.4993, 0.8328, 0.0555], ["Ga", 0.4994, 0.3329, 0.0557], ["Ga", 0.667, 0.6672, 0.0566], ["Ga", 0.8342, 0.0009, 0.0562], ["Ga", 0.6668, 0.1655, 0.0564], ["Ga", 0.8325, 0.4996, 0.0567], ["Ga", 0.9998, 0.8339, 0.0562], ["Ga", 0.9972, 0.3324, 0.057], ["N", 0.0, 0.5, 0.0698], ["N", 0.1667, 0.8333, 0.0698], ["N", 0.0, 0.0, 0.0698], ["N", 0.1667, 0.3333, 0.0698], ["N", 0.3333, 0.6667, 0.0698], ["N", 0.3333, 0.1667, 0.0698], ["N", 0.5, 0.5, 0.0698], ["N", 0.6667, 0.8333, 0.0698], ["N", 0.5, 0.0, 0.0698], ["N", 0.6667, 0.3333, 0.0698], ["N", 0.8333, 0.6667, 0.0698], ["N", 0.8333, 0.1667, 0.0698], ["Ga", 0.0, 0.5, 0.112], ["Ga", 0.1667, 0.8333, 0.112], ["Ga", 0.0, 0.0, 0.112], ["Ga", 0.1667, 0.3333, 0.112], ["Ga", 0.3333, 0.6667, 0.112], ["Ga", 0.3333, 0.1667, 0.112], ["Ga", 0.5, 0.5, 0.112], ["Ga", 0.6667, 0.8333, 0.112], ["Ga", 0.5, 0.0, 0.112], ["Ga", 0.6667, 0.3333, 0.112], ["Ga", 0.8333, 0.6667, 0.112], ["Ga", 0.8333, 0.1667, 0.112], ["N", 0.1667, 0.6667, 0.1258], ["N", 0.3333, 1.0, 0.1258], ["N", 0.1667, 0.1667, 0.1258], ["N", 0.3333, 0.5, 0.1258], ["N", 0.5, 0.8333, 0.1258], ["N", 0.5, 0.3333, 0.1258], ["N", 0.6667, 0.6667, 0.1258], ["N", 0.8333, 1.0, 0.1258], ["N", 0.6667, 0.1667, 0.1258], ["N", 0.8333, 0.5, 0.1258], ["N", 0.0, 0.8333, 0.1258], ["N", 1.0, 0.3333, 0.1258], ["Ga", 0.1667, 0.6667, 0.168], ["Ga", 0.3333, 1.0, 0.168], ["Ga", 0.1667, 0.1667, 0.168], ["Ga", 0.3333, 0.5, 0.168], ["Ga", 0.5, 0.8333, 0.168], ["Ga", 0.5, 0.3333, 0.168], ["Ga", 0.6667, 0.6667, 0.168], ["Ga", 0.8333, 1.0, 0.168], ["Ga", 0.6667, 0.1667, 0.168], ["Ga", 0.8333, 0.5, 0.168], ["Ga", 0.0, 0.8333, 0.168], ["Ga", 1.0, 0.3333, 0.168], ["N", 0.0, 0.5, 0.1818], ["N", 0.1667, 0.8333, 0.1818], ["N", 0.0, 0.0, 0.1818], ["N", 0.1667, 0.3333, 0.1818], ["N", 0.3333, 0.6667, 0.1818], ["N", 0.3333, 0.1667, 0.1818], ["N", 0.5, 0.5, 0.1818], ["N", 0.6667, 0.8333, 0.1818], ["N", 0.5, 0.0, 0.1818], ["N", 0.6667, 0.3333, 0.1818], ["N", 0.8333, 0.6667, 0.1818], ["N", 0.8333, 0.1667, 0.1818], ["Ga", 0.0, 0.5, 0.224], ["Ga", 0.1667, 0.8333, 0.224], ["Ga", 0.0, 0.0, 0.224], ["Ga", 0.1667, 0.3333, 0.224], ["Ga", 0.3333, 0.6667, 0.224], ["Ga", 0.3333, 0.1667, 0.224], ["Ga", 0.5, 0.5, 0.224], ["Ga", 0.6667, 0.8333, 0.224], ["Ga", 0.5, 0.0, 0.224], ["Ga", 0.6667, 0.3333, 0.224], ["Ga", 0.8333, 0.6667, 0.224], ["Ga", 0.8333, 0.1667, 0.224], ["N", 0.1667, 0.6667, 0.2378], ["N", 0.3333, 1.0, 0.2378], ["N", 0.1667, 0.1667, 0.2378], ["N", 0.3333, 0.5, 0.2378], ["N", 0.5, 0.8333, 0.2378], ["N", 0.5, 0.3333, 0.2378], ["N", 0.6667, 0.6667, 0.2378], ["N", 0.8333, 1.0, 0.2378], ["N", 0.6667, 0.1667, 0.2378], ["N", 0.8333, 0.5, 0.2378], ["N", 0.0, 0.8333, 0.2378], ["N", 1.0, 0.3333, 0.2378], ["H", 0.3333, 1.0, 0.2598], ["H", 0.1667, 0.1667, 0.2598], ["H", 0.3333, 0.5, 0.2598], ["H", 0.5, 0.8333, 0.2598], ["H", 0.6667, 0.6667, 0.2598], ["H", 0.6667, 0.1667, 0.2598], ["H", 0.8333, 0.5, 0.2598], ["H", 0.0, 0.8333, 0.2598], ["H", 1.0, 0.3333, 0.2598], ["La", 0.977, 0.9851, 0.8059], ["O", 0.4872, 0.1525, 0.7086], ["O", 0.6804, 0.0184, 0.7117], ["Ta", 0.7981, 0.4473, 0.7383], ["O", 0.6527, 0.9918, 0.9177], ["La", 0.878, 0.6061, 0.812], ["O", 0.328, 0.279, 0.7966], ["O", 0.844, 0.6519, 0.9628], ["N", 0.2824, 0.302, 0.9126], ["La", 0.2615, 0.0641, 0.6862], ["O", 0.5224, 0.206, 0.8142], ["O", 0.4713, 0.1229, 0.9082], ["Ta", 0.6738, 0.1544, 0.9377], ["O", 0.8686, 0.5934, 0.9078], ["O", 0.3604, 0.3038, 0.6919], ["N", 0.787, 0.8438, 0.9088], ["O", 0.1968, 0.3391, 0.8544], ["O", 0.4506, 0.2844, 0.8634], ["O", 0.7424, 0.719, 0.6999], ["O", 0.569, 0.0668, 0.8544], ["O", 0.8794, 0.1353, 0.8424], ["Ta", 0.8978, 0.8304, 0.6672], ["O", 0.9954, 0.4652, 0.6444], ["O", 0.6557, 0.2964, 0.9628], ["La", 0.0151, 0.5918, 0.6815], ["N", 0.0052, 0.0264, 0.9586], ["O", 0.8297, 0.1449, 0.6427], ["O", 0.5679, 0.9758, 0.7925], ["O", 0.3322, 0.0129, 0.766], ["O", 0.7679, 0.2937, 0.7612], ["La", 0.3642, 0.9578, 0.814], ["Ta", 0.8824, 0.4579, 0.8803], ["La", 0.6026, 0.46, 0.6797], ["N", 0.8301, 0.1705, 0.9575], ["La", 0.3249, 0.8924, 0.925], ["O", 0.3371, 0.5679, 0.8921], ["Ta", 0.3926, 0.6122, 0.7513], ["O", 0.0224, 0.8208, 0.6931], ["O", 0.1316, 0.6546, 0.9149], ["La", 0.1535, 0.4581, 0.9273], ["N", 0.0321, 0.0035, 0.6456], ["La", 0.0721, 0.4102, 0.767], ["N", 0.621, 0.4708, 0.7339], ["La", 0.918, 0.0716, 0.7336], ["O", 0.173, 0.8374, 0.6422], ["O", 0.51, 0.9919, 0.6448], ["La", 0.3742, 0.265, 0.7461], ["O", 0.4999, 0.0112, 0.9603], ["La", 0.2778, 0.4515, 0.6837], ["N", 0.792, 0.4246, 0.6968], ["La", 0.9267, 0.8131, 0.8779], ["O", 0.0078, 0.527, 0.7329], ["Ta", 0.8356, 0.9959, 0.9338], ["O", 0.3281, 0.5711, 0.7929], ["N", 0.735, 0.2963, 0.9049], ["O", 0.1599, 0.0685, 0.7281], ["O", 0.3147, 0.729, 0.7501], ["La", 0.5466, 0.7271, 0.815], ["La", 0.7425, 0.19, 0.8094], ["Ta", 0.987, 0.6451, 0.9421], ["La", 0.4863, 0.9726, 0.7412], ["O", 0.3709, 0.7695, 0.835], ["O", 0.7, 0.8585, 0.963], ["La", 0.103, 0.8372, 0.7492], ["Ta", 0.7224, 0.6704, 0.7426], ["O", 0.9978, 0.6305, 0.8575], ["O", 0.3042, 0.1546, 0.9589], ["O", 0.0145, 0.393, 0.8802], ["O", 0.14, 0.809, 0.9605], ["O", 0.4611, 0.5072, 0.8411], ["Ta", 0.4814, 0.353, 0.8201], ["O", 0.0299, 0.2517, 0.6944], ["N", 0.5931, 0.7055, 0.7648], ["O", 0.7301, 0.8218, 0.6426], ["O", 0.1465, 0.2922, 0.6422], ["N", 0.8649, 0.6314, 0.7586], ["O", 0.8199, 0.7869, 0.8303], ["O", 0.4836, 0.5139, 0.6461], ["Ta", 0.3322, 0.8395, 0.658], ["O", 0.9924, 0.4975, 0.961], ["Ta", 0.0262, 0.1866, 0.8677], ["O", 0.5551, 0.5205, 0.8993], ["La", 0.5537, 0.7005, 0.9278], ["O", 0.0598, 0.0445, 0.8551], ["N", 0.3317, 0.6713, 0.6495], ["Ta", 0.9821, 0.1467, 0.6606], ["O", 0.0853, 0.8459, 0.7999], ["O", 0.6184, 0.3065, 0.6443], ["N", 0.0006, 0.1412, 0.9086], ["O", 0.4573, 0.6436, 0.7092], ["La", 0.6005, 0.8213, 0.6814], ["La", 0.1896, 0.5566, 0.8402], ["O", 0.895, 0.8798, 0.7554], ["Ta", 0.38, 0.4266, 0.8801], ["N", 0.2667, 0.4211, 0.7401], ["La", 0.6805, 0.195, 0.6789], ["O", 0.1454, 0.9558, 0.9099], ["O", 0.6311, 0.4904, 0.8007], ["N", 0.748, 0.3768, 0.8505], ["O", 0.8719, 0.9797, 0.6862], ["N", 0.3122, 0.8583, 0.6967], ["O", 0.0077, 0.4798, 0.8073], ["La", 0.5176, 0.3514, 0.9349], ["O", 0.5079, 0.5189, 0.9612], ["Ta", 0.1526, 0.1072, 0.93], ["Ta", 0.5859, 0.2176, 0.8732], ["O", 0.3276, 0.6544, 0.9563], ["O", 0.9429, 0.1634, 0.7795], ["O", 0.8536, 0.662, 0.646]]}, "structure_after_r2scan": {"lattice_angstrom": [[9.567, 5.524, 0.0], [-9.567, 5.524, 0.0], [0.0, 0.0, 46.386]], "sites_fractional": [["Ga", 0.0, 0.4947, 0.6065], ["Ga", 0.1621, 0.8284, 0.6026], ["Ga", 0.0054, 0.9979, 0.6052], ["Ga", 0.1675, 0.3325, 0.6033], ["Ga", 0.3331, 0.6629, 0.609], ["Ga", 0.3372, 0.1678, 0.5971], ["Ga", 0.4963, 0.5028, 0.6075], ["Ga", 0.6758, 0.8299, 0.6053], ["Ga", 0.509, 0.0004, 0.6044], ["Ga", 0.6631, 0.3331, 0.6063], ["Ga", 0.8326, 0.6613, 0.6056], ["Ga", 0.8337, 0.1653, 0.6017], ["N", 0.1676, 0.6638, 0.5914], ["N", 0.3372, 0.9985, 0.5911], ["N", 0.1686, 0.1649, 0.5898], ["N", 0.3314, 0.5007, 0.5914], ["N", 0.5051, 0.8304, 0.5924], ["N", 0.5, 0.338, 0.5906], ["N", 0.667, 0.6606, 0.5911], ["N", 0.8385, 0.9993, 0.5904], ["N", 0.6675, 0.1685, 0.5907], ["N", 0.8328, 0.4961, 0.5919], ["N", 0.9974, 0.8298, 0.5904], ["N", 0.0009, 0.3311, 0.59], ["Ga", 0.1671, 0.6648, 0.5496], ["Ga", 0.334, 0.9982, 0.5481], ["Ga", 0.165, 0.1665, 0.5478], ["Ga", 0.3338, 0.5013, 0.5496], ["Ga", 0.5004, 0.8315, 0.55], ["Ga", 0.5024, 0.337, 0.5485], ["Ga", 0.6668, 0.6656, 0.5494], ["Ga", 0.8335, 0.9991, 0.5488], ["Ga", 0.6666, 0.1675, 0.5487], ["Ga", 0.8339, 0.4999, 0.5498], ["Ga", 0.9986, 0.8325, 0.5487], ["Ga", 0.0003, 0.3341, 0.5486], ["N", 0.0, 0.5, 0.5351], ["N", 0.1667, 0.8333, 0.5351], ["N", 0.0, 0.0, 0.5351], ["N", 0.1667, 0.3333, 0.5351], ["N", 0.3333, 0.6667, 0.5351], ["N", 0.3333, 0.1667, 0.5351], ["N", 0.5, 0.5, 0.5351], ["N", 0.6667, 0.8333, 0.5351], ["N", 0.5, 0.0, 0.5351], ["N", 0.6667, 0.3333, 0.5351], ["N", 0.8333, 0.6667, 0.5351], ["N", 0.8333, 0.1667, 0.5351], ["Ga", 0.0, 0.5, 0.4929], ["Ga", 0.1667, 0.8333, 0.4929], ["Ga", 0.0, 0.0, 0.4929], ["Ga", 0.1667, 0.3333, 0.4929], ["Ga", 0.3333, 0.6667, 0.4929], ["Ga", 0.3333, 0.1667, 0.4929], ["Ga", 0.5, 0.5, 0.4929], ["Ga", 0.6667, 0.8333, 0.4929], ["Ga", 0.5, 0.0, 0.4929], ["Ga", 0.6667, 0.3333, 0.4929], ["Ga", 0.8333, 0.6667, 0.4929], ["Ga", 0.8333, 0.1667, 0.4929], ["N", 0.1667, 0.6667, 0.4791], ["N", 0.3333, 1.0, 0.4791], ["N", 0.1667, 0.1667, 0.4791], ["N", 0.3333, 0.5, 0.4791], ["N", 0.5, 0.8333, 0.4791], ["N", 0.5, 0.3333, 0.4791], ["N", 0.6667, 0.6667, 0.4791], ["N", 0.8333, 1.0, 0.4791], ["N", 0.6667, 0.1667, 0.4791], ["N", 0.8333, 0.5, 0.4791], ["N", 0.0, 0.8333, 0.4791], ["N", 1.0, 0.3333, 0.4791], ["Ga", 0.1667, 0.6667, 0.4369], ["Ga", 0.3333, 1.0, 0.4369], ["Ga", 0.1667, 0.1667, 0.4369], ["Ga", 0.3333, 0.5, 0.4369], ["Ga", 0.5, 0.8333, 0.4369], ["Ga", 0.5, 0.3333, 0.4369], ["Ga", 0.6667, 0.6667, 0.4369], ["Ga", 0.8333, 1.0, 0.4369], ["Ga", 0.6667, 0.1667, 0.4369], ["Ga", 0.8333, 0.5, 0.4369], ["Ga", 0.0, 0.8333, 0.4369], ["Ga", 1.0, 0.3333, 0.4369], ["N", 0.0, 0.5, 0.4231], ["N", 0.1667, 0.8333, 0.4231], ["N", 0.0, 0.0, 0.4231], ["N", 0.1667, 0.3333, 0.4231], ["N", 0.3333, 0.6667, 0.4231], ["N", 0.3333, 0.1667, 0.4231], ["N", 0.5, 0.5, 0.4231], ["N", 0.6667, 0.8333, 0.4231], ["N", 0.5, 0.0, 0.4231], ["N", 0.6667, 0.3333, 0.4231], ["N", 0.8333, 0.6667, 0.4231], ["N", 0.8333, 0.1667, 0.4231], ["Ga", 0.0, 0.5, 0.3809], ["Ga", 0.1667, 0.8333, 0.3809], ["Ga", 0.0, 0.0, 0.3809], ["Ga", 0.1667, 0.3333, 0.3809], ["Ga", 0.3333, 0.6667, 0.3809], ["Ga", 0.3333, 0.1667, 0.3809], ["Ga", 0.5, 0.5, 0.3809], ["Ga", 0.6667, 0.8333, 0.3809], ["Ga", 0.5, 0.0, 0.3809], ["Ga", 0.6667, 0.3333, 0.3809], ["Ga", 0.8333, 0.6667, 0.3809], ["Ga", 0.8333, 0.1667, 0.3809], ["N", 0.1667, 0.6667, 0.3671], ["N", 0.3333, 1.0, 0.3671], ["N", 0.1667, 0.1667, 0.3671], ["N", 0.3333, 0.5, 0.3671], ["N", 0.5, 0.8333, 0.3671], ["N", 0.5, 0.3333, 0.3671], ["N", 0.6667, 0.6667, 0.3671], ["N", 0.8333, 1.0, 0.3671], ["N", 0.6667, 0.1667, 0.3671], ["N", 0.8333, 0.5, 0.3671], ["N", 0.0, 0.8333, 0.3671], ["N", 1.0, 0.3333, 0.3671], ["H", 0.3333, 1.0, 0.3451], ["H", 0.1667, 0.1667, 0.3451], ["H", 0.3333, 0.5, 0.3451], ["H", 0.5, 0.8333, 0.3451], ["H", 0.6667, 0.6667, 0.3451], ["H", 0.6667, 0.1667, 0.3451], ["H", 0.8333, 0.5, 0.3451], ["H", 0.0, 0.8333, 0.3451], ["H", 1.0, 0.3333, 0.3451], ["Ga", 0.9965, 0.5009, 0.0015], ["Ga", 0.1615, 0.8344, 0.0007], ["Ga", 0.9979, 0.0041, 0.9981], ["Ga", 0.1666, 0.3323, 0.0076], ["Ga", 0.3317, 0.6688, 0.9966], ["Ga", 0.3316, 0.1678, 0.9982], ["Ga", 0.5025, 0.5057, 0.9995], ["Ga", 0.6715, 0.8404, 0.0017], ["Ga", 0.5001, 0.0019, 0.9995], ["Ga", 0.664, 0.3294, 0.0013], ["Ga", 0.8302, 0.6687, 0.0021], ["Ga", 0.8315, 0.1663, 0.9979], ["N", 0.166, 0.668, 0.0133], ["N", 0.3311, 0.0014, 0.0128], ["N", 0.1679, 0.1664, 0.0145], ["N", 0.3327, 0.5033, 0.0133], ["N", 0.497, 0.8327, 0.013], ["N", 0.4969, 0.3344, 0.0132], ["N", 0.6656, 0.67, 0.015], ["N", 0.8374, 0.0075, 0.0149], ["N", 0.6664, 0.1646, 0.0147], ["N", 0.83, 0.4984, 0.0147], ["N", 0.9982, 0.8385, 0.0142], ["N", 0.9991, 0.3347, 0.0135], ["Ga", 0.1676, 0.6674, 0.0555], ["Ga", 0.3335, 0.0005, 0.0553], ["Ga", 0.1668, 0.1641, 0.0565], ["Ga", 0.3355, 0.5029, 0.0561], ["Ga", 0.4993, 0.8334, 0.0552], ["Ga", 0.4992, 0.3332, 0.0553], ["Ga", 0.6667, 0.6673, 0.0563], ["Ga", 0.8344, 0.0015, 0.0559], ["Ga", 0.6667, 0.1657, 0.056], ["Ga", 0.8324, 0.4996, 0.0564], ["Ga", 0.9999, 0.8346, 0.0559], ["Ga", 0.9975, 0.3327, 0.0565], ["N", 0.0, 0.5, 0.0698], ["N", 0.1667, 0.8333, 0.0698], ["N", 0.0, 0.0, 0.0698], ["N", 0.1667, 0.3333, 0.0698], ["N", 0.3333, 0.6667, 0.0698], ["N", 0.3333, 0.1667, 0.0698], ["N", 0.5, 0.5, 0.0698], ["N", 0.6667, 0.8333, 0.0698], ["N", 0.5, 0.0, 0.0698], ["N", 0.6667, 0.3333, 0.0698], ["N", 0.8333, 0.6667, 0.0698], ["N", 0.8333, 0.1667, 0.0698], ["Ga", 0.0, 0.5, 0.112], ["Ga", 0.1667, 0.8333, 0.112], ["Ga", 0.0, 0.0, 0.112], ["Ga", 0.1667, 0.3333, 0.112], ["Ga", 0.3333, 0.6667, 0.112], ["Ga", 0.3333, 0.1667, 0.112], ["Ga", 0.5, 0.5, 0.112], ["Ga", 0.6667, 0.8333, 0.112], ["Ga", 0.5, 0.0, 0.112], ["Ga", 0.6667, 0.3333, 0.112], ["Ga", 0.8333, 0.6667, 0.112], ["Ga", 0.8333, 0.1667, 0.112], ["N", 0.1667, 0.6667, 0.1258], ["N", 0.3333, 1.0, 0.1258], ["N", 0.1667, 0.1667, 0.1258], ["N", 0.3333, 0.5, 0.1258], ["N", 0.5, 0.8333, 0.1258], ["N", 0.5, 0.3333, 0.1258], ["N", 0.6667, 0.6667, 0.1258], ["N", 0.8333, 1.0, 0.1258], ["N", 0.6667, 0.1667, 0.1258], ["N", 0.8333, 0.5, 0.1258], ["N", 0.0, 0.8333, 0.1258], ["N", 1.0, 0.3333, 0.1258], ["Ga", 0.1667, 0.6667, 0.168], ["Ga", 0.3333, 1.0, 0.168], ["Ga", 0.1667, 0.1667, 0.168], ["Ga", 0.3333, 0.5, 0.168], ["Ga", 0.5, 0.8333, 0.168], ["Ga", 0.5, 0.3333, 0.168], ["Ga", 0.6667, 0.6667, 0.168], ["Ga", 0.8333, 1.0, 0.168], ["Ga", 0.6667, 0.1667, 0.168], ["Ga", 0.8333, 0.5, 0.168], ["Ga", 0.0, 0.8333, 0.168], ["Ga", 1.0, 0.3333, 0.168], ["N", 0.0, 0.5, 0.1818], ["N", 0.1667, 0.8333, 0.1818], ["N", 0.0, 0.0, 0.1818], ["N", 0.1667, 0.3333, 0.1818], ["N", 0.3333, 0.6667, 0.1818], ["N", 0.3333, 0.1667, 0.1818], ["N", 0.5, 0.5, 0.1818], ["N", 0.6667, 0.8333, 0.1818], ["N", 0.5, 0.0, 0.1818], ["N", 0.6667, 0.3333, 0.1818], ["N", 0.8333, 0.6667, 0.1818], ["N", 0.8333, 0.1667, 0.1818], ["Ga", 0.0, 0.5, 0.224], ["Ga", 0.1667, 0.8333, 0.224], ["Ga", 0.0, 0.0, 0.224], ["Ga", 0.1667, 0.3333, 0.224], ["Ga", 0.3333, 0.6667, 0.224], ["Ga", 0.3333, 0.1667, 0.224], ["Ga", 0.5, 0.5, 0.224], ["Ga", 0.6667, 0.8333, 0.224], ["Ga", 0.5, 0.0, 0.224], ["Ga", 0.6667, 0.3333, 0.224], ["Ga", 0.8333, 0.6667, 0.224], ["Ga", 0.8333, 0.1667, 0.224], ["N", 0.1667, 0.6667, 0.2378], ["N", 0.3333, 1.0, 0.2378], ["N", 0.1667, 0.1667, 0.2378], ["N", 0.3333, 0.5, 0.2378], ["N", 0.5, 0.8333, 0.2378], ["N", 0.5, 0.3333, 0.2378], ["N", 0.6667, 0.6667, 0.2378], ["N", 0.8333, 1.0, 0.2378], ["N", 0.6667, 0.1667, 0.2378], ["N", 0.8333, 0.5, 0.2378], ["N", 0.0, 0.8333, 0.2378], ["N", 1.0, 0.3333, 0.2378], ["H", 0.3333, 1.0, 0.2598], ["H", 0.1667, 0.1667, 0.2598], ["H", 0.3333, 0.5, 0.2598], ["H", 0.5, 0.8333, 0.2598], ["H", 0.6667, 0.6667, 0.2598], ["H", 0.6667, 0.1667, 0.2598], ["H", 0.8333, 0.5, 0.2598], ["H", 0.0, 0.8333, 0.2598], ["H", 1.0, 0.3333, 0.2598], ["La", 0.9681, 0.9949, 0.8062], ["O", 0.4869, 0.165, 0.7064], ["O", 0.6784, 0.0301, 0.7119], ["Ta", 0.7854, 0.4593, 0.739], ["O", 0.6545, 0.9977, 0.9178], ["La", 0.8562, 0.606, 0.813], ["O", 0.3088, 0.26, 0.7995], ["O", 0.8426, 0.6586, 0.9634], ["N", 0.2804, 0.3218, 0.9127], ["La", 0.2553, 0.0723, 0.6871], ["O", 0.4873, 0.1855, 0.8287], ["O", 0.4689, 0.122, 0.9063], ["Ta", 0.6705, 0.1608, 0.937], ["O", 0.8611, 0.5977, 0.9086], ["O", 0.3507, 0.3134, 0.6933], ["N", 0.7881, 0.8499, 0.9098], ["O", 0.1993, 0.3563, 0.8546], ["O", 0.4526, 0.3109, 0.8678], ["O", 0.735, 0.7275, 0.6996], ["O", 0.6064, 0.0769, 0.8563], ["O", 0.8896, 0.1453, 0.8406], ["Ta", 0.8892, 0.8343, 0.6682], ["O", 0.9956, 0.4728, 0.6449], ["O", 0.6425, 0.2954, 0.9627], ["La", 0.0108, 0.6017, 0.6822], ["N", 0.0111, 0.0498, 0.9589], ["O", 0.8284, 0.151, 0.6421], ["O", 0.559, 0.9801, 0.7933], ["O", 0.3285, 0.0318, 0.7645], ["O", 0.7612, 0.3051, 0.7609], ["La", 0.3349, 0.9601, 0.8116], ["Ta", 0.8722, 0.4608, 0.8805], ["La", 0.5948, 0.4625, 0.6803], ["N", 0.8258, 0.1797, 0.9576], ["La", 0.3196, 0.9011, 0.9245], ["O", 0.3363, 0.5874, 0.8919], ["Ta", 0.3799, 0.622, 0.7536], ["O", 0.0165, 0.8263, 0.6937], ["O", 0.1275, 0.6666, 0.9144], ["La", 0.1541, 0.4689, 0.9262], ["N", 0.0274, 0.0082, 0.6461], ["La", 0.0564, 0.4226, 0.7672], ["N", 0.6123, 0.4795, 0.7338], ["La", 0.9197, 0.0881, 0.7336], ["O", 0.1697, 0.8428, 0.6424], ["O", 0.5115, 0.9973, 0.6452], ["La", 0.3659, 0.2786, 0.7477], ["O", 0.4967, 0.0116, 0.9599], ["La", 0.2736, 0.464, 0.6848], ["N", 0.7897, 0.4349, 0.6977], ["La", 0.9282, 0.8242, 0.878], ["O", 0.0009, 0.5569, 0.7349], ["Ta", 0.8368, 0.0063, 0.933], ["O", 0.3032, 0.5811, 0.7944], ["N", 0.7269, 0.3049, 0.9054], ["O", 0.1487, 0.0779, 0.7283], ["O", 0.3133, 0.7504, 0.7525], ["La", 0.533, 0.7597, 0.8167], ["La", 0.7421, 0.1965, 0.8101], ["Ta", 0.9832, 0.6507, 0.9419], ["La", 0.4831, 0.9867, 0.741], ["O", 0.3517, 0.7852, 0.8363], ["O", 0.7049, 0.8684, 0.9635], ["La", 0.089, 0.8368, 0.7489], ["Ta", 0.7084, 0.6813, 0.7439], ["O", 0.9858, 0.6384, 0.8581], ["O", 0.3091, 0.1686, 0.9581], ["O", 0.0067, 0.3984, 0.8802], ["O", 0.1367, 0.8159, 0.9607], ["O", 0.4618, 0.5186, 0.8397], ["Ta", 0.4612, 0.3507, 0.8233], ["O", 0.0212, 0.265, 0.6941], ["N", 0.5729, 0.6917, 0.7689], ["O", 0.7241, 0.8254, 0.6431], ["O", 0.1466, 0.299, 0.6424], ["N", 0.8476, 0.6415, 0.7605], ["O", 0.8151, 0.7979, 0.8314], ["O", 0.4777, 0.515, 0.6458], ["Ta", 0.3301, 0.8458, 0.6581], ["O", 0.9911, 0.504, 0.9607], ["Ta", 0.0317, 0.1976, 0.867], ["O", 0.5566, 0.5462, 0.8994], ["La", 0.5516, 0.7149, 0.9288], ["O", 0.0696, 0.059, 0.8541], ["N", 0.332, 0.6769, 0.6503], ["Ta", 0.9801, 0.1554, 0.6609], ["O", 0.0796, 0.8559, 0.7993], ["O", 0.6154, 0.312, 0.6439], ["N", 0.999, 0.1458, 0.9078], ["O", 0.4542, 0.6613, 0.7122], ["La", 0.5965, 0.8324, 0.6822], ["La", 0.1732, 0.5655, 0.8404], ["O", 0.8707, 0.8847, 0.7546], ["Ta", 0.3822, 0.4468, 0.8801], ["N", 0.2539, 0.4328, 0.7414], ["La", 0.6839, 0.2054, 0.6792], ["O", 0.1494, 0.9723, 0.91], ["O", 0.6109, 0.4394, 0.7996], ["N", 0.7426, 0.3803, 0.85], ["O", 0.8706, 0.9908, 0.6864], ["N", 0.3102, 0.8655, 0.6965], ["O", 0.9875, 0.4822, 0.8081], ["La", 0.5269, 0.3659, 0.9312], ["O", 0.5114, 0.5244, 0.9608], ["Ta", 0.1573, 0.1255, 0.9294], ["Ta", 0.5796, 0.2137, 0.8705], ["O", 0.3252, 0.6574, 0.9569], ["O", 0.9315, 0.1738, 0.7798], ["O", 0.8528, 0.6699, 0.646]]}, "definitions": "The barrier for holes is the channel's valence edge less the insulator's, and that for electrons is the insulator's conduction edge less the channel's. By our own rule, the glass's valence edge passes over one filled level for every 20 anions, which in oxides usually puts it 0.2 to 0.7 eV under the highest, and with nitrogen can put it further. Its conduction edge passes over up to as many empty levels that are spread over fewer than ten atoms.", "run_times": ["r²SCAN and HSE06 on the channel's crystal (4 atoms): 11 s on 16 vCPUs (Intel Xeon).", "melt, quench and vibrations of the glass with PET-MAD, 6 runs (95 atoms): 1,304 to 1,550 s each on 4 vCPUs (AMD EPYC, Intel Xeon).", "r²SCAN relaxation of the glass in the DFT code, 6 runs (95 atoms): 236 to 1,063 s each on 16 vCPUs (Intel Xeon).", "levels of the glass in the DFT code, once with HSE06 and twice with dielectric-dependent PBE0, 6 runs (95 atoms): 405 to 642 s each on 16 vCPUs (Intel Xeon).", "melt and quench of the insulator on the channel with PET-MAD, 10 runs (277 atoms): 941 to 5,891 s each on 16 vCPUs (AMD EPYC, Intel Xeon).", "r²SCAN relaxation of the stack in the DFT code, 10 runs (367 atoms): 528 to 1,351 s each on 16 vCPUs (Intel Xeon)."]}